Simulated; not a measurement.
{"formula": "SnH2I2", "space_group": "C2/m", "property": "electric field gradients and quadrupole couplings", "method": {"name": "r²SCAN+rVV10", "program": "dft", "known_error": "In our tests on 74 crystals, 83 quadrupole couplings of various elements lay typically 10% from the measured ones, and within 25% four times in five, though small ones can be far off."}, "notes": ["The gradients are for atoms at rest. Vzz is the tensor's principal value of largest size. A coupling is the size of eQVzz/h, for the isotope's tabulated quadrupole moment Q (Stone, IAEA, INDC(NDS)-0833, 2021). A site's number counts its element's sites in the structure's order.", "Spin–orbit coupling is left out, which can move the gradients at and beside Sn and I. In our tests it moved some heavy elements' by next to nothing, and Bi's in Bi₂Se₃ by over half.", "Our tests had no ²H.", "The remaining notes are on the crystal's structure and ground state.", "The gap in r²SCAN+rVV10 is typically 20 to 30% too narrow, by our tests."], "caution": "Some of these results are doubtful; see the notes after them.", "structure": {"cell": {"a": 7.65, "b": 11.916, "c": 7.613, "beta": 112.3}, "sites": [["Sn", "4g", 0, 0.1615, 0], ["H", "4i", 0.3262, 0, 0.3428], ["H", "4i", 0.3769, 0, 0.276], ["I", "8j", 0.2492, 0.1757, 0.7482]], "relaxed_in": "r²SCAN+rVV10", "starting_structure": "a calculated one from the Open Quantum Materials Database"}, "values": {"sites": {"Sn": {"Vzz_1e21_V_per_m2": -9.82, "asymmetry": 0.48}, "H1": {"Vzz_1e21_V_per_m2": 3.2, "asymmetry": 0.01, "isotope": "2H", "quadrupole_coupling_size_MHz": 0.221, "highest_NQR_line_MHz": 0.166}, "H2": {"Vzz_1e21_V_per_m2": 3.18, "asymmetry": 0.01, "isotope": "2H", "quadrupole_coupling_size_MHz": 0.22, "highest_NQR_line_MHz": 0.165}, "I": {"Vzz_1e21_V_per_m2": -36.0, "asymmetry": 0.92, "Vzz_axis": "at 90° to its shortest bond (to Sn)", "isotope": "127I", "quadrupole_coupling_size_MHz": 598, "highest_NQR_line_MHz": 160}}}, "ground_state": {"method": "r²SCAN+rVV10", "program": "dft", "energy_above_hull_meV_per_atom": 65, "magnetic_order": "none"}, "notes_on_the_results": {"notes": ["By Löwdin's projections, I's p orbital along the axis of Vzz holds 1.93 electrons, and the two across it 1.65 each on average. These counts move charge from anions to cations, so they compare only between sites with like neighbours, and to about 0.03 electron. In our tests such counts followed large changes of a gradient, but not always those of about 10%.", "Where the asymmetry is near 1, Vzz's sign and axis say little."]}, "run_times": {"this_property": ["r²SCAN+rVV10 single point with electric field gradients (10 atoms, 135 k-points): 22 s on 16 vCPUs (Intel Xeon).", "r²SCAN+rVV10 single point (10 atoms, 135 k-points): 13 s on 16 vCPUs (Intel Xeon).", "Together these used 9.3 vCPU-minutes."]}}